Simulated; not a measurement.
{"formula": "CaYAuTe3", "space_group": "P2_1/m", "property": "lattice thermal conductivity", "of": {"temperature_K": 600}, "method": {"name": "the phonons' Boltzmann equation with three-phonon, four-phonon and isotope scattering, and wave-like tunnelling between branches, on forces from r²SCAN+rVV10", "program": "The DFT code, phono3py 4.13 and FourPhonon 1.3, with our own scripts for the force constants", "known_error": "In our tests near 300 K, some in PBEsol, crystals that were too anharmonic for this method or had imaginary modes came out at 0.3 to 4 times the measured value."}, "notes": ["The crystal is taken as perfectly ordered, and any mixing of its elements on one kind of site, as in a solid solution, would usually lower the conductivity, and greatly if their masses differ widely.", "An element's sites are numbered in the order in which the structure lists them.", "Wavevectors q are in the reciprocal axes of the conventional cell.", "The values leave out spin–orbit coupling.", "The remaining notes are on the crystal's structure and ground state.", "Without spin–orbit coupling, a narrow gap in r²SCAN+rVV10 of a compound of Sb, Te, Hg or Tl can be too wide as well as too narrow."], "caution": "Some of these results are doubtful; see the notes after them.", "structure": {"cell": {"a": 8.352, "b": 4.255, "c": 10.148, "beta": 103.1}, "sites": [["Ca", "2e", 0.209, 0.25, 0.2808], ["Y", "2e", 0.6814, 0.25, 0.1737], ["Au", "2e", 0.0927, 0.25, 0.586], ["Te", "2e", 0.0659, 0.25, 0.8524], ["Te", "2e", 0.5881, 0.25, 0.8557], ["Te", "2e", 0.7128, 0.25, 0.4776]], "relaxed_in": "r²SCAN+rVV10", "starting_structure": "a calculated one from the Open Quantum Materials Database"}, "values": {"conductivity_W_per_m_K": null}, "ground_state": {"method": "r²SCAN+rVV10", "program": "dft", "energy_above_hull_meV_per_atom": 32, "magnetic_order": "none"}, "notes_on_the_results": {"notes": ["The conductivity isn't settled, since in displacements as large as thermal motion's at 600 K the cubic forces are 33.0% of the harmonic ones, and we trust force constants of the lattice at rest only up to 30%. The fitted force constants give no imaginary phonon.", "Its phonons' widths are on average 51.3% of their frequencies, counting none as over 100%, where we trust this perturbation theory only up to 8%. Without four-phonon scattering, whose calculated rates are unsure once they are so high, the mean width would be 31.1%. The solution itself came to 0.24 W/(m K), as a mean over directions. That and the figures below may be far off, and count as no values. In our tests, crystals that were too anharmonic mostly came out at 0.4 to 0.9 times their measured conductivities, but CuI at 4 times. The force constants were fitted to the forces in 118 randomly displaced supercells, with Born charges found by perturbation theory with r²SCAN.", "By direction, the solution came to 0.22 W/(m K) along a, 0.30 along b and 0.21 along c, and its principal values are 0.20, 0.22 and 0.30. The lowest lies 22° from the normal to a and b.", "The heat capacity is 1.41 MJ/(m³ K). In displacements as large as classical thermal motion's, the cubic forces are 33% of the harmonic ones. The strongest bonds set that figure, which says little of a loosely held atom. Over all the modes, most of which carry little heat, the phonons' widths are on average 51.3% of their frequencies, and would be 31.1% without four-phonon scattering. Four-phonon collisions make 42% of the scattering of those that carry the heat.", "Half of the heat is carried by phonons below 100 cm⁻¹, and nine tenths below 184, in a spectrum that reaches 203. Half is carried by free paths of over 0.33 nm, in modes that hold 7.8% of the heat capacity. Half is carried by phonons that are faster than 1.0 km/s, and half by those that live longer than 0.34 ps. These medians follow whichever modes still carry the heat, so more scattering can raise them.", "By frequency, in steps of 20 cm⁻¹ from zero, the shares of the heat are 13, 5, 10, 17, 5, 4, 7, 11, 14 and 14%. By branch, counted from the lowest at each wavevector, the first 6 carry 7, 4, 3, 0, 1 and 2%, and the other 30 together 81%.", "These are the 8 modes with the largest shares of the heat on this mesh of 735 wavevectors, each with its number of equivalent wavevectors, its frequency, speed and lifetime, and their joint share: branch 1 at q = (1/7, 0, 0), ×2, 9 cm⁻¹, 1.5 km/s, 7.8 ps, 2.3%; branch 1 at q = (0, 0, 1/7), ×2, 7 cm⁻¹, 1.5 km/s, 7.4 ps, 1.6%; branch 1 at q = (1/7, 0, −1/7), ×2, 9 cm⁻¹, 1.1 km/s, 9.3 ps, 1.4%; branch 1 at q = (1/7, 1/15, 0), ×4, 12 cm⁻¹, 1.4 km/s, 1.7 ps, 0.7%; branch 3 at q = (1/7, 0, 0), ×2, 15 cm⁻¹, 1.9 km/s, 1.3 ps, 0.6%; branch 1 at q = (0, 1/15, 0), ×2, 8 cm⁻¹, 1.6 km/s, 1.8 ps, 0.5%; branch 2 at q = (0, 1/15, 0), ×2, 10 cm⁻¹, 1.9 km/s, 1.1 ps, 0.4%; branch 1 at q = (0, 1/15, 1/7), ×4, 12 cm⁻¹, 1.6 km/s, 0.89 ps, 0.4%. The modes nearest Γ also stand for the longer waves that the mesh misses, so their shares, and those of the lowest frequencies, depend on the mesh. The four-phonon rates are sampled at random, so the lifetime and share of a mode that is scattered mostly that way can be far off.", "It would be 34% higher without four-phonon scattering, the same with one isotope of each element, and the same by relaxation times. Tunnelling between modes gives 79% of it, or 0.19 W/(m K), which is left out of the shares of the heat above. In grains of 100 nm, whose walls scatter every phonon, it is 0.24 W/(m K), or 100% as much. That includes 0.19 W/(m K) of tunnelling, which was calculated again with the walls' scattering added to the modes' widths. Of the heat in those grains, tunnelling aside, half is carried below 103 cm⁻¹ and nine tenths below 185, and the lowest three branches carry 15%. With tunnelling, the conductivity within such a grain is 0.22 W/(m K) along a, 0.30 along b and 0.21 along c. Tunnelling isn't calculated again for the mean values without four-phonon scattering and with one isotope of each element, but is held at 0.19 W/(m K).", "By the fitted force constants, the lowest optical mode at Γ is 18 cm⁻¹, moving the atoms mostly along b, with 67% of its kinetic energy on Au and 23% on Te (13% on Te1 and 10% on Te2); and the lowest mode of the waves that double the cell, at q = (0, 1/2, 0), is 11 cm⁻¹, with 90% of its kinetic energy on Au. Under 40 cm⁻¹ the fit can be off by tens of cm⁻¹, and can hide a weak instability. A mode can be low because its atoms are heavy, so these shares needn't show which atom is held most loosely.", "At 600 K its phonons are strongly damped. Heat then also shifts their frequencies, which is left out, and can change the value by a third or more.", "A separate calculation of its harmonic spectrum, by frozen waves, found no imaginary mode at its own wavevectors."]}, "run_times": {"this_property": ["Drawing of randomly displaced supercells: 2 s on 4 vCPUs (AMD EPYC).", "r²SCAN+rVV10 single point, 122 runs: from 21 s (36 atoms, 18 k-points) to 2.1 min (60 atoms, 32 k-points) on 16 vCPUs (AMD EPYC), summing to 91 min.", "r²SCAN DFPT permittivity and Born charges with their ground state (12 atoms, 120 k-points, further k-points of its own for the field's response): 2.7 min on 16 vCPUs (AMD EPYC).", "phono3py and FourPhonon, phonon Boltzmann transport with three-phonon scattering and randomly sampled four-phonon processes, after a fit of force constants to given forces (12 atoms, 735 three-phonon q-points): 7.2 min on 16 vCPUs (AMD EPYC).", "Together these used 27 vCPU-hours."]}}